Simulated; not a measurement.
{"formula": "CdSO4·H2O", "space_group": "P2_1/c", "property": "lattice thermal conductivity", "of": {"temperature_K": 600}, "method": {"name": "the phonons' Boltzmann equation with three-phonon, four-phonon and isotope scattering, and wave-like tunnelling between branches, on forces from r²SCAN", "program": "The DFT code, phono3py 4.13 and FourPhonon 1.3, with our own scripts for the force constants", "known_error": "In our tests near 300 K, some in PBEsol, crystals that were too anharmonic for this method or had imaginary modes came out at 0.3 to 4 times the measured value."}, "notes": ["The crystal is taken as perfectly ordered, and any mixing of its elements on one kind of site, as in a solid solution, would usually lower the conductivity, and greatly if their masses differ widely.", "Wavevectors q are in the reciprocal axes of the conventional cell.", "The remaining notes are on the crystal's structure and ground state.", "The gap in r²SCAN is typically 20 to 30% too narrow, by our tests."], "caution": "Some of these results are doubtful; see the notes after them.", "structure": {"cell": {"a": 7.646, "b": 7.438, "c": 8.168, "beta": 122.5}, "sites": [["Cd", "4e", 0.2162, 0.2389, 0.4547], ["H", "4e", 0.2071, 0.5199, 0.6908], ["H", "4e", 0.4267, 0.0696, 0.3003], ["S", "4e", 0.2562, 0.6185, 0.2425], ["O", "4e", 0.1135, 0.7356, 0.6148], ["O", "4e", 0.1328, -0.0001, 0.7885], ["O", "4e", 0.2771, 0.098, 0.235], ["O", "4e", 0.3302, 0.5142, 0.1349], ["O", "4e", 0.4351, 0.6979, 0.4161]], "relaxed_in": "r²SCAN", "starting_structure": "a calculated one from the Materials Project"}, "values": {"conductivity_W_per_m_K": null}, "ground_state": {"method": "r²SCAN", "program": "dft", "energy_above_hull_meV_per_atom": 0, "magnetic_order": "none"}, "notes_on_the_results": {"notes": ["The conductivity isn't settled, since the calculation gives its phonons a mean width of 14.9% of their frequencies, which is too wide for the method, whose limit is 8%. That width may be the method's error, since the crystal has stiff bonds, with phonons up to 3338 cm⁻¹, and where such bonds swing, as in a molecular ion, this method can overstate four-phonon scattering. Without four-phonon scattering, whose calculated rates are unsure once they are so high, the mean width would be 5.3%. The fitted force constants give no imaginary phonon.", "The solution itself came to 1.20 W/(m K), as a mean over directions. That and the figures below may be far off, and count as no values. In our tests, crystals that were too anharmonic mostly came out at 0.4 to 0.9 times their measured conductivities, but CuI at 4 times. The force constants were fitted to the forces in 70 randomly displaced supercells, with Born charges found by perturbation theory with r²SCAN.", "By direction, the solution came to 1.41 W/(m K) along a, 1.28 along b and 0.87 along c, and its principal values are 0.83, 1.28 and 1.48. The lowest lies 14° from c.", "The heat capacity is 2.96 MJ/(m³ K). In displacements as large as classical thermal motion's, the cubic forces are 22% of the harmonic ones. The strongest bonds set that figure, which says little of a loosely held atom. Over all the modes, most of which carry little heat, the phonons' widths are on average 14.9% of their frequencies, and would be 5.3% without four-phonon scattering. Four-phonon collisions make 29% of the scattering of those that carry the heat.", "Half of the heat is carried by phonons below 37 cm⁻¹, and nine tenths below 100, in a spectrum that reaches 3338 and whose widest gap runs from 1663 to 3228. Half is carried by free paths of over 9.6 nm, in modes that hold 0.42% of the heat capacity. Half is carried by phonons that are faster than 2.0 km/s, and half by those that live longer than 3.2 ps. These medians follow whichever modes still carry the heat, so more scattering can raise them.", "By frequency, in steps of 25 cm⁻¹ from zero, the shares of the heat are 19, 54, 11, 5, 1, 1, 2, 1 and 1%, with 5% above 225. By branch, counted from the lowest at each wavevector, the first 6 carry 28, 32, 17, 4, 2 and 2%, and the other 102 together 16%.", "These are the 8 modes with the largest shares of the heat on this mesh of 125 wavevectors, each with its number of equivalent wavevectors, its frequency, speed and lifetime, and their joint share: branch 3 at q = (1/5, 0, −1/5), ×2, 41 cm⁻¹, 4.3 km/s, 5.3 ps, 6.3%; branch 2 at q = (0, 1/5, 1/5), ×4, 33 cm⁻¹, 3.2 km/s, 4.3 ps, 4.9%; branch 2 at q = (0, 0, 1/5), ×2, 24 cm⁻¹, 2.9 km/s, 7.5 ps, 4.0%; branch 1 at q = (1/5, 0, −1/5), ×2, 26 cm⁻¹, 2.7 km/s, 7.7 ps, 3.6%; branch 2 at q = (0, 1/5, 0), ×2, 24 cm⁻¹, 2.5 km/s, 8.8 ps, 3.5%; branch 2 at q = (1/5, 1/5, −1/5), ×4, 34 cm⁻¹, 3.0 km/s, 3.3 ps, 3.3%; branch 2 at q = (1/5, 0, −1/5), ×2, 26 cm⁻¹, 2.6 km/s, 7.0 ps, 3.0%; branch 3 at q = (0, 0, 1/5), ×2, 29 cm⁻¹, 2.8 km/s, 5.4 ps, 2.8%. The modes nearest Γ also stand for the longer waves that the mesh misses, so their shares, and those of the lowest frequencies, depend on the mesh. The four-phonon rates are sampled at random, so the lifetime and share of a mode that is scattered mostly that way can be far off.", "It would be 21% higher without four-phonon scattering, the same with one isotope of each element, and the same by relaxation times. Tunnelling between modes gives 60% of it, or 0.72 W/(m K), which is left out of the shares of the heat above. Our own correction for the longest sound waves, which phono3py's mesh samples poorly, gives 9% of the conductivity. In grains of 100 nm, whose walls scatter every phonon, it is 1.14 W/(m K), or 95% as much. That includes 0.72 W/(m K) of tunnelling, which was calculated again with the walls' scattering added to the modes' widths. Of the heat in those grains, tunnelling aside, half is carried below 39 cm⁻¹ and nine tenths below 135, and the lowest three branches carry 74%. With tunnelling, the conductivity within such a grain is 1.33 W/(m K) along a, 1.24 along b and 0.82 along c. Tunnelling isn't calculated again for the mean values without four-phonon scattering and with one isotope of each element, but is held at 0.72 W/(m K).", "By the fitted force constants, the lowest optical mode at Γ is 53 cm⁻¹, with 90% of its kinetic energy on Cd; and the lowest mode of the waves that double the cell, at q = (1/2, 0, 0), is 35 cm⁻¹, moving the atoms mostly along b, with 59% of its kinetic energy on Cd, 29% on O and 12% on S. Under 40 cm⁻¹ the fit can be off by tens of cm⁻¹, and can hide a weak instability. A mode can be low because its atoms are heavy, so these shares needn't show which atom is held most loosely.", "At 600 K its phonons are strongly damped. Heat then also shifts their frequencies, which is left out, and can change the value by a third or more. The widths and the four-phonon share may be too high, and the conductivity too low, since the crystal has stiff bonds, with phonons up to 3338 cm⁻¹, and where such bonds swing, as in a molecular ion, this method can overstate four-phonon scattering. Hydrogen's zero-point motion is large, and its effect on the force constants is left out. In our test, r²SCAN gave LiH 1.5 times its measured conductivity, and NaH 3 times a pressed pellet's.", "A separate calculation of its harmonic spectrum, by frozen waves, found no imaginary mode at its own wavevectors."]}, "run_times": {"this_property": ["Drawing of randomly displaced supercells: 8 s on 4 vCPUs (AMD EPYC).", "r²SCAN single point, 74 runs: from 8 s (108 atoms, 2 k-points) to 45 s (180 atoms, 2×2×2 k-mesh) on 16 vCPUs, summing to 20 min.", "r²SCAN DFPT permittivity and Born charges with their ground state (36 atoms, 3×3×3 k-mesh, further k-points of its own for the field's response): 23 s on 16 vCPUs (AMD EPYC).", "phono3py and FourPhonon, phonon Boltzmann transport with three-phonon scattering and randomly sampled four-phonon processes, after a fit of force constants to given forces (36 atoms, 125 three-phonon q-points): 9.6 min on 16 vCPUs (Intel Xeon).", "Together these used 8.1 vCPU-hours."]}}